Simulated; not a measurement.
{"subject": "Diffusion of one Al adatom on Ta(110)", "series": ["Adatoms on Ta(110), in which the adatom changes", "Al adatoms on metals' bcc (110) faces, in which the substrate's metal changes"], "substrate": "The cell has Ta₆₄ and one adatom, in 11.41 × 11.41 Å at 109°, and is 22.5 Å high. It was cut from the bcc crystal (a = 3.294 Å in r²SCAN+rVV10), with close-packed rows along x, and its lowest 32 atoms are held. The clean slab was relaxed in each semilocal method, also from one random shake, which found nothing lower by over 0.02 eV. No other reconstruction was tried, whatever the real face does.", "method": {"r²SCAN+rVV10": "Plane-wave PAW in the DFT code, with a cutoff of 450 eV (the middle of a smooth one), 3 × 3 k-points centred on Γ, Gaussian smearing of 0.15 eV extrapolated to zero, and a dipole correction. Sites and saddles were run without spin, unless a test of each found a lower magnetic state. Each site and saddle is converged to 0.03 eV/Å on DFT's own forces, and each saddle's DFT curvature along its path is negative or nearly zero, unless a doubt says otherwise. Forces had an SCF tolerance of 1e-6 eV an atom, which is looser than the default. Each energy had the default, and the program's search for lower electronic states.", "PBEsol": "Converged in the same way at its own lattice constant (-0.4%), with a cutoff of 420 eV. Its points began at r²SCAN+rVV10's, and it had no search of its own for other sites or paths.", "RPBE": "Converged in the same way at its own lattice constant (+1.4%), with a cutoff of 420 eV. Its points began at r²SCAN+rVV10's, and it had no search of its own for other sites or paths.", "search": "The learned potential PET-MAD-S v1.6.0, corrected to this case's 10 r²SCAN+rVV10 points, proposed the structures. From 6 unlike places it found 1 site and traced 2 paths between sites, and 2 exchanges with one surface atom, of which DFT followed the lowest if it came within about 0.6 eV of the hops. Every energy here is DFT's, but which sites a saddle joins, and the stability of each point in other directions, rest on that corrected potential. An exchange that DFT didn't follow can still end far below the adatom's lowest site.", "left_out": "The energies have no zero-point or thermal part, and no spin–orbit coupling. The cell is neutral, and the surface has no defects but those named."}, "known_errors": ["Against 87 measured barriers on flat faces, mostly of metals, r²SCAN+rVV10's median error is 26% (0.08 eV), more often too high than too low, which misses our mark of 20%. Between cases that share an adatom or a substrate and differ by over 0.1 eV, it has the right order in 169 of 186 pairs, with a mean error of 47% of the mean difference. The measurements have errors too, and those of different laboratories sometimes differ severalfold. On the 67 that all three have, the median errors are 25% in r²SCAN+rVV10, 26% in PBEsol and 19% in RPBE.", "Against 26 measured adsorption energies of metal atoms, nearly all on metals, r²SCAN+rVV10's median error is 26% (0.53 eV; always guessing the measured median gives 15%), and it binds too strongly in 21. That misses our mark of 10%.", "A harder search from other starts, begun on another potential, was made for 24 random cases of this sort. It changed none of 31 barriers by over 0.03 eV, and 2 more had a value in only one of the searches. Rearranged structures are only met by chance, and it met one over 0.1 eV below the usual search's lowest in 1 of those cases. In one its lowest site was 1.6 eV (20%) higher.", "In 15 random cases on flat metals, two more layers with a finer k-mesh and more vacuum changed barriers by a mean of 0.01 eV (2% of their mean size) and at most 0.03 eV, and adsorption energies by a mean of 0.04 eV (1% or less of their mean size) and at most 0.14 eV. In 1 case the larger cell gave no barrier. In one more the two cells' lowest sites were unlike structures, 2.8 eV apart.", "In 11 random cases on flat metals, a wider cell changed barriers by a mean of 0.01 eV (3% of their mean size) and at most 0.07 eV, and adsorption energies by a mean of 0.04 eV (1% of their mean size) and at most 0.11 eV. In one more the two cells' lowest sites were unlike structures, 1.1 eV apart."], "meanings": "An adsorption energy is from the clean slab and the free atom, and is negative where the atom binds. A barrier for hopping is the highest saddle on the lowest route that was found from the adatom's lowest site to a copy of it, less that site's energy. A structure counts as rearranged, and not as a site, if an atom of the slab has left its place, or if the adatom lies over 2 Å below where it would touch the slab from above (by covalent radii).", "energies_eV": {"barrier for hopping, in the easiest direction": {"r²SCAN+rVV10": 0.39, "PBEsol": 0.394, "RPBE": 0.375}, "adsorption energy": {"r²SCAN+rVV10": -4.035, "PBEsol": -3.963, "RPBE": -3.356}}, "agreement_between_methods": ["The barrier for hopping spans 0.019 eV among these 3 methods, or 5% of their mean size.", "The adsorption energy spans 0.679 eV among these 3 methods, or 18% of their mean size.", "They agree on the sign of each energy that more than one of them gives."], "rates_per_second": {"about": "At 25, 100, 250 and 400 °C, for crossing one copy of that saddle from the site that its barrier counts from, by transition-state theory with no tunnelling or recrossing. Every method takes r²SCAN+rVV10's prefactors, which treat the adatom alone, on a held slab, as a quantum harmonic oscillator. The prefactors haven't been checked against measurements, and an error of 0.1 eV in a barrier changes a rate 49-fold at 25 °C and 5.6-fold at 400 °C.", "hopping, in the easiest direction": {"prefactor": "5.5e12, 5.4e12, 5.3e12, 5.3e12 (from vibrations of 3.7, 6.7 and 8.2 THz at the site, and 4.8 and 8.2 THz across the saddle)", "r²SCAN+rVV10": "1.4e6, 2.9e7, 9.3e8, 6.4e9", "PBEsol": "1.2e6, 2.6e7, 8.5e8, 5.9e9", "RPBE": "2.5e6, 4.6e7, 1.3e9, 8.2e9", "fastest_over_slowest": "2.1, 1.8, 1.5, 1.4"}}, "routes_in_r²SCAN+rVV10": {"barrier for hopping, in the easiest direction": "Routes of this height span the whole plane. On the corrected potential one of them has 1 move, of 2.9 Å, and advances by (-2.9, 0.0) Å."}, "sites_and_saddles_in_r²SCAN+rVV10": {"lowest site": {"place": "a long bridge (the lattice's own site)", "nearest_neighbours_A": "2 Ta at 2.62, 2 Ta at 2.93", "height_over_the_clean_slab's_outermost_atom_A": 1.88, "most_displaced_atom_of_the_slab": "Ta, by 0.17 Å", "adatom's_Bader_charge_e": 0.15, "adatom's_Hirshfeld_moment_muB": 0.0, "change_in_the_work_function_eV": -0.24, "atoms_around_the_adatom_A": "Al 0.00 0.00 0.00; Ta -1.05 -1.48 -1.89; Ta 1.05 1.48 -1.89; Ta 1.88 -1.32 -1.81; Ta -1.87 1.33 -1.81; Ta 0.00 0.00 -4.08"}, "saddle of the hop": {"energy_over_the_lowest_site_eV": 0.39, "place": "a short bridge", "nearest_neighbours_A": "2 Ta at 2.63", "height_over_the_clean_slab's_outermost_atom_A": 2.07, "most_displaced_atom_of_the_slab": "Ta, by 0.15 Å", "adatom's_Bader_charge_e": 0.1, "adatom's_Hirshfeld_moment_muB": 0.0, "change_in_the_work_function_eV": -0.3, "adatom's_rough_share_of_the_motion_along_the_path": 0.97, "atoms_around_the_adatom_A": "Al 0.00 0.00 0.00; Ta 1.53 -0.05 -2.14; Ta -1.53 0.05 -2.14; Ta -0.43 -2.59 -1.96; Ta 0.43 2.60 -1.96; Ta 2.41 -2.75 -2.03; Ta -2.41 2.75 -2.03"}}, "clean_surface": {"work_function_eV": {"r²SCAN+rVV10": 4.99, "PBEsol": 4.88, "RPBE": 4.65}, "top_layer's_d_band_centre_from_the_Fermi_level_eV": {"r²SCAN+rVV10": {"Ta": 1.23}}}, "free_atom": {"moment_muB": {"r²SCAN+rVV10": 1.0, "PBEsol": 1.0, "RPBE": 1.0}}, "run_times": ["r²SCAN+rVV10 relaxation of a bulk metal in the DFT code (1 atoms): 12 s on 8 vCPUs (AMD EPYC).", "r²SCAN+rVV10 relaxation of a clean slab (64 atoms): 846 s on 16 vCPUs (AMD EPYC).", "search for sites and paths on the learned potential PET-MAD-S v1.6.0 (65 atoms): 190 s on 8 vCPUs (AMD EPYC).", "r²SCAN+rVV10 single points that steer the search in the DFT code, 2 runs (65 atoms): 100 to 315 s each on 16 vCPUs (AMD EPYC, Intel Xeon).", "search for sites and paths on the learned potential PET-MAD-S v1.6.0, corrected to the DFT points so far, 2 runs (65 atoms): 212 to 303 s each on 8 vCPUs (AMD EPYC).", "r²SCAN+rVV10 points that settle a minimum, and its search for lower states, in the DFT code (65 atoms): 2,234 s on 16 vCPUs (Intel Xeon 6975P-C).", "r²SCAN+rVV10 points that settle a saddle, and its search for lower states, in the DFT code (65 atoms): 1,376 s on 16 vCPUs (Intel Xeon).", "r²SCAN+rVV10 single point of a clean slab, with the search for lower states, in the DFT code (64 atoms): 767 s on 16 vCPUs (AMD EPYC).", "r²SCAN+rVV10 states of a free atom in the DFT code (1 atoms): 222 s on 8 vCPUs (AMD EPYC).", "r²SCAN+rVV10 single points for the adatom's vibrations in the DFT code, 2 runs (65 atoms): 431 to 678 s each on 16 vCPUs (Intel Xeon).", "PBEsol relaxation of a bulk metal in the DFT code (1 atoms): 8 s on 8 vCPUs (AMD EPYC).", "PBEsol relaxation of a clean slab, 2 runs (64 atoms): 30 to 420 s each on 16 vCPUs (AMD EPYC).", "PBEsol single point of a clean slab, with the search for lower states, in the DFT code (64 atoms): 391 s on 16 vCPUs (AMD EPYC).", "PBEsol states of a free atom in the DFT code (1 atoms): 65 s on 8 vCPUs (AMD EPYC).", "PBEsol points that settle a minimum, and its search for lower states, in the DFT code (65 atoms): 1,161 s on 16 vCPUs (Intel Xeon Platinum 8488C).", "PBEsol points that settle a saddle, and its search for lower states, in the DFT code (65 atoms): 564 s on 16 vCPUs (AMD EPYC).", "RPBE relaxation of a bulk metal in the DFT code (1 atoms): 9 s on 8 vCPUs (AMD EPYC).", "RPBE relaxation of a clean slab, 2 runs (64 atoms): 38 to 529 s each on 16 vCPUs (AMD EPYC).", "RPBE single point of a clean slab, with the search for lower states, in the DFT code (64 atoms): 413 s on 16 vCPUs (AMD EPYC).", "RPBE states of a free atom in the DFT code (1 atoms): 41 s on 8 vCPUs (AMD EPYC).", "RPBE points that settle a minimum, and its search for lower states, in the DFT code (65 atoms): 1,025 s on 16 vCPUs (AMD EPYC 9755).", "RPBE points that settle a saddle, and its search for lower states, in the DFT code (65 atoms): 595 s on 16 vCPUs (AMD EPYC)."]}